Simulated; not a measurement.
{"formula": "C34H24N6O10Zn2", "space_group": "P-1", "property": "effective masses", "method": {"name": "r²SCAN+rVV10 without spin–orbit coupling or phonons, as the bare bands' conductivity masses, averaged over each edge's carriers at 300 K", "program": "The DFT code and BoltzTraP2 26.3.1"}, "notes": ["A carrier's mass is the harmonic mean over directions.", "The distance to the next band is the least at one k-point, among the states within 0.1 eV of the edge.", "A density-of-states mass gives the effective density of states at 300 K, and can lie under the conductivity mass where a band isn't parabolic.", "Values are capped at 50 mₑ. A heavier mass is only rough, and the interpolation's noise can make it far too light.", "Coordinates of k are in the reciprocal axes of the conventional cell.", "The remaining notes are on the crystal's structure and ground state.", "The gap in r²SCAN+rVV10 is typically 20 to 30% too narrow, by our tests."], "caution": "Some of these results are doubtful; see the notes after them.", "values": {"electron_mass_mₑ": 10, "electron_masses_by_direction_mₑ": {"at 18° from b": 7.4, "at 25° from [10−1]": 9.2, "at 10° from [1−11]": 20}, "electron_density_of_states_mass_mₑ": 7.1, "effective_density_of_conduction_states_at_300_K_per_cm3": 4.8e+20, "conduction_bottom_at": "Γ", "distance_to_the_next_conduction_band_eV": 0.28, "hole_mass_mₑ": "over 50", "hole_masses_by_direction_mₑ": {"at 11° from a": 30, "at 9° from [01−1]": "over 50", "at 16° from [011]": "over 50"}, "hole_density_of_states_mass_mₑ": 13, "effective_density_of_valence_states_at_300_K_per_cm3": 1.2e+21, "valence_top_at": "zone-boundary point k = (0.5, 0, 0)", "distance_to_the_next_valence_band_eV": 0.07}, "structure": {"cell": {"a": 7.908, "b": 9.066, "c": 11.664, "alpha": 66.4, "beta": 84.01, "gamma": 77.38}, "sites": [["N", "2i", 0.246, 0.4636, 0.0128], ["N", "2i", 0.2411, 0.715, 0.3054], ["N", "2i", 0.2611, 0.2806, 0.6799], ["H", "2i", 0.0336, 0.8025, 0.5349], ["H", "2i", 0.0667, 0.1511, 0.0266], ["H", "2i", 0.1031, 0.7383, 0.4265], ["H", "2i", 0.0728, 0.3437, 0.3038], ["H", "2i", 0.1515, 0.5027, 0.3496], ["H", "2i", 0.1739, 0.1521, 0.8558], ["H", "2i", 0.3353, 0.6007, 0.7983], ["H", "2i", 0.345, 0.4247, 0.5061], ["H", "2i", 0.3347, 0.93, 0.2452], ["H", "2i", 0.3338, 0.7244, 0.971], ["H", "2i", 0.3948, 0.6396, 0.5755], ["H", "2i", 0.3927, 0.9472, 0.0264], ["Zn", "2i", 0.2191, 0.1112, 0.6156], ["C", "2i", 0.0447, 0.8863, 0.7383], ["C", "2i", 0.0621, 0.2324, 0.1753], ["C", "2i", 0.1086, 0.2361, 0.056], ["C", "2i", 0.1098, 0.3449, 0.2119], ["C", "2i", 0.2017, 0.3543, 0.9771], ["C", "2i", 0.2005, 0.4607, 0.1269], ["C", "2i", 0.2077, 0.5973, 0.275], ["C", "2i", 0.2241, 0.2617, 0.799], ["C", "2i", 0.2482, 0.374, 0.8465], ["C", "2i", 0.2413, 0.5925, 0.1564], ["C", "2i", 0.3142, 0.5111, 0.7646], ["C", "2i", 0.3208, 0.4139, 0.6019], ["C", "2i", 0.3086, 0.8364, 0.2174], ["C", "2i", 0.309, 0.7218, 0.0648], ["C", "2i", 0.3487, 0.5318, 0.6412], ["C", "2i", 0.3423, 0.8447, 0.096], ["C", "2i", 0.4718, 0.0731, 0.4371], ["O", "2i", -0.0025, 0.2512, 0.5165], ["O", "2i", 0.0849, 0.8885, 0.6305], ["O", "2i", 0.0921, 0.9822, 0.7777], ["O", "2i", 0.3441, 0.1805, 0.4429], ["O", "2i", 0.4426, 0.9273, 0.6593]], "relaxed_in": "r²SCAN+rVV10", "starting_structure": "a measured one from the Crystallography Open Database"}, "ground_state": {"method": "r²SCAN+rVV10", "program": "dft", "energy_above_hull_meV_per_atom": 199, "magnetic_order": "none"}, "notes_on_the_results": {"notes": ["Holes, whose edge lies at the zone-boundary point k = (0.5, 0, 0): 30.3 mₑ at 11° from a, 91 at 9° from [01−1] and 270 at 16° from [011], with a harmonic mean of 63. Their density-of-states mass, with all bands and valleys, is 13.0 mₑ. At the edge's own wavevector, the next band lies 0.23 eV lower. Among the states within 0.1 eV of the edge, that vertical distance falls to about 0.07 eV.", "HSE06 puts the valence top at zone-boundary point k = (0.5, 0.5, 0), so the holes' masses may differ from these.", "The remaining notes are on the crystal's structure and ground state.", "Its volume ends 6% smaller than in the measured structure from which it began. The calculation leaves out thermal and zero-point expansion."], "on_the_method": {"known_error": "We have no test on bands as narrow as its electrons' and holes', whose masses depend strongly on the functional, and whose real carriers often hop as small polarons."}}, "run_times": {"this_property": ["r²SCAN+rVV10 single point with band energies, 4 runs (76 atoms, 18 k-points): from 24 s (bands at 46 k-points) to 99 s (bands at 320 k-points) on 16 vCPUs (AMD EPYC), summing to 4.7 min.", "BoltzTraP2, band interpolation and Boltzmann transport (76 atoms, 8 bands, 295 irreducible k-points): 4 s on 4 vCPUs (AMD EPYC).", "Together these used 75 vCPU-minutes."]}}